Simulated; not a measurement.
{"formula": "Rh2Sn3", "space_group": "P6_3/mmc", "property": "orbital make-up of the electronic states", "method": {"name": "r²SCAN, with Löwdin's projections of the states", "program": "our DFT code", "known_error": "In our tests on 61 crystals, our DFT code and VASP agreed within 0.05 eV on a centre and 1 point on a share nine times in ten, but another choice of orbitals often changes a share by 10 to 60% of itself, and typically moves a centre by 0.1 eV, or by 0.3 for an early metal's d and 0.7 for a metal's p."}, "notes": ["Our DFT code projects the states on free atoms' orbitals, made orthogonal by Löwdin's method, and our own script averages over energy, so counts and shares are approximate.", "A shell's centre is the mean energy of the middle 80% of its filled states, over all its element's atoms, and its marks are the means around their 10% and 90% points. Its count includes its share of the bonds, so a formally empty shell has one too.", "Energies are from the Fermi level, and states are counted down to −12 eV, or −17 for Sn 5s and Sn 5p. A shell may have gaps between its marks, so its centre is a mean and needn't be a level. Weight in a distant band can pull a mark far out, and the centre too.", "Densities of states are of both spins, and are converged to about 5%, except beside narrow peaks and in dips. Those at the Fermi level are averaged over about 0.1 eV, so beside a steep edge they take in its tail.", "The rest of the states lies in shells that aren't named, such as most elements' outer s, or in no orbital, as between the atoms. Most metals' empty p shells aren't projected on, so their neighbours' counts and shares take in part of that weight.", "These states are calculated without spin–orbit coupling, which would split Sn 5p."], "structure": {"cell": {"a": 4.186, "c": 13.456}, "sites": [["Rh", "4f", "1/3", "2/3", 0.1457], ["Sn", "2b", 0, 0, 0.25], ["Sn", "4f", "1/3", "2/3", 0.5665]], "relaxed_in": "r²SCAN", "starting_structure": "a calculated one from the Alexandria database"}, "values": {"filled_shells": {"Rh 4d": {"electrons_per_atom": 8.5, "centre_eV": -2.43, "lower_mark_eV": -4.4, "upper_mark_eV": -1.0}, "Sn 5s": {"electrons_per_atom": 1.4, "centre_eV": -7.52, "lower_mark_eV": -9.8, "upper_mark_eV": -2.8}, "Sn 5p": {"electrons_per_atom": 2.4, "centre_eV": -3.36, "lower_mark_eV": -7.4, "upper_mark_eV": -0.7}}, "states_at_the_fermi_level_per_eV_per_atom": 0.33, "mean_states_per_eV_per_atom_in_ranges_from_the_fermi_level": {"−1.5 to 0 eV": 0.7, "−0.3 to 0 eV": 0.38, "0 to 0.3 eV": 0.33, "0 to 1.5 eV": 0.32}, "shares_at_the_fermi_level_percent": {"Sn 5p": 44, "Rh 4d": 43, "Sn 5s": 8, "the rest": 5}, "states_at_the_fermi_level_per_eV_per_atom_of_its_element": {"Rh 4d": 0.35, "Sn 5s": 0.043, "Sn 5p": 0.24}}, "ground_state": {"method": "r²SCAN", "program": "our DFT code", "energy_above_hull_meV_per_atom": 44, "magnetic_order": "none"}, "notes_on_the_results": {"notes": ["Within 1.5 eV of the Fermi level the density of states, per eV and atom and averaged over about 0.1 eV, is highest (1.53) at the lower end of that range. Within 1.5 eV of the Fermi level it is lowest (0.31) at +1.00 eV."]}, "run_times": {"this_property": ["Our DFT code, r²SCAN single point with density of states (10 atoms, 300 k-points, 1,620-point k-mesh for the density of states): 16 s on 16 vCPUs (AMD EPYC)."]}}